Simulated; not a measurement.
{"formula": "Ba6SeS5", "space_group": "C2/m", "property": "infrared spectrum", "method": {"name": "r²SCAN+rVV10, from the harmonic vibrations at Γ and the Born charges, with the response to a field in r²SCAN", "program": "dft", "known_error": "In our tests of r²SCAN on 200 measured infrared and Raman lines of 41 crystals, half of the frequencies were within 1.6% and nine in ten within 7%, soft ones worst, but no intensity was compared with a measurement."}, "notes": ["By symmetry, the optical modes are 7Ag + 8Bg, seen in Raman spectra alone; and 7Au + 11Bu, seen in infrared spectra alone.", "Only a few kinds of bond are examined in naming a mode's motion, so it may also stretch others.", "The lines are at their harmonic, transverse frequencies. Stability away from Γ wasn't calculated. Intensities are areas, averaged over directions and for a mole of the formula as it's written. A relative one has the largest as 100, and is null where symmetry forbids the line. Brackets give the direction of the field that is absorbed. Only the main shares of the kinetic energy are given.", "The remaining notes are on the crystal's structure and ground state.", "The gap in r²SCAN+rVV10 is typically 20 to 30% too narrow, by our tests."], "caution": "Some of these results are doubtful; see the notes after them.", "values": {"infrared_active_lines": 18, "strongest_line_cm-1": 154, "its_intensity_km_per_mol": 1075, "total_intensity_km_per_mol": 4095, "highest_polar_longitudinal_frequency_cm-1": 250, "lines": [{"frequency_cm-1": 74, "symmetry": "Bg", "relative_intensity": null, "raman_active": true, "kinetic_energy": "Ba 99%"}, {"frequency_cm-1": 74, "symmetry": "Bu (⊥ b)", "relative_intensity": 0, "raman_active": false, "kinetic_energy": "Ba 92%"}, {"frequency_cm-1": 74, "symmetry": "Ag", "relative_intensity": null, "raman_active": true, "kinetic_energy": "Ba 100%"}, {"frequency_cm-1": 77, "symmetry": "Au (∥ b)", "relative_intensity": 0, "raman_active": false, "kinetic_energy": "Ba 93%"}, {"frequency_cm-1": 80, "symmetry": "Bg", "relative_intensity": null, "raman_active": true, "kinetic_energy": "Ba 98%"}, {"frequency_cm-1": 82, "symmetry": "Bu (⊥ b)", "relative_intensity": 1, "raman_active": false, "kinetic_energy": "Ba 86%"}, {"frequency_cm-1": 83, "symmetry": "Ag", "relative_intensity": null, "raman_active": true, "kinetic_energy": "Ba 98%"}, {"frequency_cm-1": 84, "symmetry": "Bu (⊥ b)", "relative_intensity": 1, "raman_active": false, "kinetic_energy": "Ba 82%"}, {"frequency_cm-1": 87, "symmetry": "Bg", "relative_intensity": null, "raman_active": true, "kinetic_energy": "Ba 96%"}, {"frequency_cm-1": 89, "symmetry": "Bg", "relative_intensity": null, "raman_active": true, "kinetic_energy": "Ba 95%"}, {"frequency_cm-1": 104, "symmetry": "Au (∥ b)", "relative_intensity": 4, "raman_active": false, "kinetic_energy": "Ba 77%, Se 22%"}, {"frequency_cm-1": 109, "symmetry": "Ag", "relative_intensity": null, "raman_active": true, "kinetic_energy": "Ba 99%"}, {"frequency_cm-1": 109, "symmetry": "Au (∥ b)", "relative_intensity": 0, "raman_active": false, "kinetic_energy": "Ba 99%"}, {"frequency_cm-1": 110, "symmetry": "Ag", "relative_intensity": null, "raman_active": true, "kinetic_energy": "Ba 99%"}, {"frequency_cm-1": 123, "symmetry": "Bu (⊥ b)", "relative_intensity": 20, "raman_active": false, "kinetic_energy": "Se 71%, Ba 25%", "motion": "stretches Ba–Se"}, {"frequency_cm-1": 125, "symmetry": "Bu (⊥ b)", "relative_intensity": 25, "raman_active": false, "kinetic_energy": "Se 70%, Ba 26%", "motion": "stretches Ba–Se"}, {"frequency_cm-1": 128, "symmetry": "Au (∥ b)", "relative_intensity": 21, "raman_active": false, "kinetic_energy": "Se 59%, Ba 37%", "motion": "stretches Ba–Se"}, {"frequency_cm-1": 134, "symmetry": "Ag", "relative_intensity": null, "raman_active": true, "kinetic_energy": "Ba 100%"}, {"frequency_cm-1": 153, "symmetry": "Bu (⊥ b)", "relative_intensity": 89, "raman_active": false, "kinetic_energy": "S 84%", "motion": "stretches Ba–S"}, {"frequency_cm-1": 153, "symmetry": "Au (∥ b)", "relative_intensity": 94, "raman_active": false, "kinetic_energy": "S 85%", "motion": "stretches Ba–S"}, {"frequency_cm-1": 154, "symmetry": "Bu (⊥ b)", "relative_intensity": 100, "raman_active": false, "kinetic_energy": "S 85%", "motion": "stretches Ba–S"}, {"frequency_cm-1": 163, "symmetry": "Bu (⊥ b)", "relative_intensity": 7, "raman_active": false, "kinetic_energy": "S 97%", "motion": "stretches Ba–S"}, {"frequency_cm-1": 165, "symmetry": "Bg", "relative_intensity": null, "raman_active": true, "kinetic_energy": "S 97%", "motion": "stretches Ba–S"}, {"frequency_cm-1": 168, "symmetry": "Bg", "relative_intensity": null, "raman_active": true, "kinetic_energy": "S 97%", "motion": "stretches Ba–S"}, {"frequency_cm-1": 170, "symmetry": "Au (∥ b)", "relative_intensity": 0, "raman_active": false, "kinetic_energy": "S 97%", "motion": "stretches Ba–S"}, {"frequency_cm-1": 171, "symmetry": "Bg", "relative_intensity": null, "raman_active": true, "kinetic_energy": "S 95%", "motion": "stretches Ba–S"}, {"frequency_cm-1": 172, "symmetry": "Ag", "relative_intensity": null, "raman_active": true, "kinetic_energy": "S 95%", "motion": "stretches Ba–S"}, {"frequency_cm-1": 176, "symmetry": "Bu (⊥ b)", "relative_intensity": 0, "raman_active": false, "kinetic_energy": "S 95%", "motion": "stretches Ba–S"}, {"frequency_cm-1": 189, "symmetry": "Au (∥ b)", "relative_intensity": 7, "raman_active": false, "kinetic_energy": "S 96%", "motion": "stretches Ba–S"}, {"frequency_cm-1": 193, "symmetry": "Bu (⊥ b)", "relative_intensity": 7, "raman_active": false, "kinetic_energy": "S 96%", "motion": "stretches Ba–S"}, {"frequency_cm-1": 199, "symmetry": "Bg", "relative_intensity": null, "raman_active": true, "kinetic_energy": "S 99%", "motion": "stretches Ba–S"}, {"frequency_cm-1": 201, "symmetry": "Ag", "relative_intensity": null, "raman_active": true, "kinetic_energy": "S 99%", "motion": "stretches Ba–S"}, {"frequency_cm-1": 221, "symmetry": "Bu (⊥ b)", "relative_intensity": 2, "raman_active": false, "kinetic_energy": "S 97%", "motion": "stretches Ba–S"}]}, "structure": {"cell": {"a": 7.873, "b": 13.637, "c": 7.872, "beta": 109.48}, "sites": [["Ba", "4i", 0.2542, 0, 0.7465], ["Ba", "8j", 0.2465, 0.3306, 0.7478], ["Se", "2a", 0, 0, 0], ["S", "2d", 0, 0.5, 0.5], ["S", "4g", 0, 0.3332, 0], ["S", "4h", 0, 0.1658, 0.5]], "relaxed_in": "r²SCAN+rVV10", "starting_structure": "a calculated one from the Alexandria database"}, "ground_state": {"method": "r²SCAN+rVV10", "program": "dft", "energy_above_hull_meV_per_atom": 3, "magnetic_order": "none"}, "notes_on_the_results": {"notes": ["The second strongest line, at 153 cm⁻¹, is 94% as strong as the strongest, so a small error could make them change places.", "The Born charges, as means over directions and each element's atoms, are 2.56 for Ba, −2.47 for Se and −2.58 for S."]}, "run_times": {"this_property": ["r²SCAN+rVV10 finite-difference Γ-point phonons with their ground state (12 atoms, 36 k-points): 80 s on 16 vCPUs (AMD EPYC).", "r²SCAN DFPT permittivity and Born charges with their ground state (12 atoms, 36 k-points, further k-points of its own for the field's response): 35 s on 16 vCPUs (AMD EPYC).", "Together these used 31 vCPU-minutes."]}}